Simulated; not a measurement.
{"title": "On bare bixbyite In₂O₃(111), SF₄ hands one F to one In atom, while the rest of it bonds to an O atom", "sort": "barrier of a ligand's transfer to an oxide", "process": "A model of a step in thermal atomic layer etching. Materials and reagents are varied systematically, so this pair needn't be a known or workable etch.", "equation": "O* + SF₄ → O–SF₃* + F*", "notation": "A star marks what is bound to the surface. Each gas is the one written molecule, though some would condense or form dimers, as those of Al and Ga do strongly.", "surface": "bare bixbyite In₂O₃(111). The reacting atom is one of the top In atoms, chosen for its low coordination. It starts with 5 O as neighbours. Only paths that hand the ligand to that atom were searched.", "series": [{"series": "On oxides, SF₄ hands one F to a metal atom, while the rest of it bonds to an O atom", "what_changes": "the surface", "here": "bare bixbyite In₂O₃(111)"}, {"series": "On the (111) face of a bixbyite oxide, SF₄ hands one F to a metal atom, while the rest of it bonds to an O atom", "what_changes": "the compound", "here": "In₂O₃"}, {"series": "On bare bixbyite In₂O₃(111), a reagent hands one F to one In atom, while the rest of it bonds to an O atom", "what_changes": "the reagent", "here": "SF₄"}, {"series": "On bare bixbyite In₂O₃(111), MF₄ hands one F to one In atom, while the rest of it bonds to an O atom", "what_changes": "the central atom M", "here": "S"}], "method": {"slab": "The slab was cut from the bulk crystal, with 3 trilayers, of which the lowest is held. Its back is bare and relaxed. For this record DFT relaxed all but the 40 held atoms of the slab's 120 (In₄₈O₇₂), in a periodic cell of 14.32 by 14.32 Å at 120° (1.78 nm²) that is 25 Å high.", "dft": "Plane-wave PAW DFT, with a cutoff of 570 eV (around which the plane waves fade out), the Γ point alone, Gaussian smearing of 0.02 eV and a dipole correction. Each gas is one molecule in a box, at the same cutoff. Structures were converged on r²SCAN+rVV10's own forces, to 0.03 eV/Å unless a doubt says otherwise, by our optimiser, in which a learned potential only chooses the next point. Each energy is then a single point with a search for lower electronic states, magnetic ones included. The values in HSE06-D3(BJ), rev-vdW-DF2, RPBE and ωB97M-V are such single points on r²SCAN+rVV10's structures, and not those methods' own minima or saddles. RPBE has no dispersion term, so can put a state that dispersion binds, as it does a large adsorbed molecule, far too high.", "search": "Paths were searched with the potential PET-MAD (PET-MAD-S 1.6, learned from r²SCAN without spin), with D3(BJ) added. From 32 choices of reacting atoms it relaxed 221 poses with the bonds half made, tried to climb from 35 of them to saddles, and drove the bonds from 20 other starts, and found 15 paths, repeats included. The choices were of these sorts: S goes to a bridging O of the same In atom; S goes to a bridging O that isn't bonded to that In atom. 3 of the lowest paths were then tried in DFT. The record gives one that runs downhill from the gas if there is one, and otherwise the lowest, preferring those without side reactions. Each saddle has a negative curvature in DFT, and was followed down on both sides. A lower path, or another reaction altogether, may exist. The chosen path began with the reagent's centre already on the anion, so DFT also sought the way there, by drawing that bond apart.", "zero_point_terms": "They are harmonic, from the vibrations of 13 atoms at and around the reacting bonds, with all the others held.", "warnings": "The optimiser's points go through the program's interface for dynamics, which can warn of a trajectory's energy whenever the search jumps to an unrelated structure. A real change of electronic state at a given structure shows against its single point, and is then listed as a doubt."}, "known_errors": ["This sort of step hasn't been checked against measurements on surfaces.", "A search with twice the effort and another seed led DFT to a highest saddle or a product over 0.1 eV lower in 8 of 28 repeated cases (by up to 1.19 eV), and to another sort of outcome in 3. On bare oxides alone, it found a lower one in 4 of 7. A finer k-mesh changed 14 cases' energies by 0.003 eV on average (0.4% of their mean size), and by at most 0.01.", "Molecules and crystals passed our check of the changes between like cases, against measured or tabulated enthalpies, which include the vibrations that these energies lack. r²SCAN+rVV10's mean errors, with their shares of the enthalpies' mean size, were 0.17 eV (5%) for 19 sublimations of halides, 0.10 eV (9%) for 13 gaseous dimers and adducts, 0.31 eV (33%) for 9 gas reactions that each exchange two to four F for Cl (half of it from InF₃ alone) and 0.33 eV (35%) for 4 reactions that form gaseous acetylacetonates. In the first two groups its values mostly lie above the enthalpies. On r²SCAN+rVV10's structures the four shares were 4, 8, 50 and 52% in HSE06-D3(BJ); 11, 10, 39 and 46% in rev-vdW-DF2; 43, 42, 41 and 53% in RPBE; 4, 5, 35 and 24% in ωB97M-V.", "Energies are electronic ones, extrapolated to no smearing, with no zero-point, thermal or entropy terms and no spin–orbit coupling. They hold for this slab and coverage, and the slab's size wasn't varied for this case.", "Products in which the halogen has also taken the site of one of the surface's O weren't sought, so the series leave out the few that turned up. "], "doubts": ["Some of these results are doubtful; see the notes after them."], "reacting_bonds": {"site_and_mechanism": "S goes to a bridging O of the same In atom", "bonds_to_form": ["F125–In107", "S121–O116"], "bonds_to_break": ["S121–F125"], "bonds_free_to_break_or_stay": ["O116–In107"]}, "outcome": "One saddle was found on the path.", "values": [{"quantity": "barrier", "definition": "The energy of the saddle less that of the path's start.", "eV": {"r²SCAN+rVV10": 0.1, "HSE06-D3(BJ)": 0.17, "rev-vdW-DF2": 0.16, "RPBE": 0.24, "ωB97M-V": 0.12}, "agreement": "The slab's 4 methods with dispersion span 0.07 eV.", "zero_point_term_to_add_eV": {"r²SCAN+rVV10": -0.01}}, {"quantity": "saddle's energy from the gas", "definition": "The energy of the saddle less that of the reactants apart. It's negative where the saddle lies below the gas's level.", "eV": {"r²SCAN+rVV10": -0.95, "HSE06-D3(BJ)": -0.66, "rev-vdW-DF2": -0.62, "RPBE": 0.29, "ωB97M-V": -0.74}, "agreement": "The slab's 4 methods with dispersion agree on the sign, and span 0.33 eV, or 35% of r²SCAN+rVV10's value. RPBE, without dispersion, has the opposite sign to r²SCAN+rVV10.", "zero_point_term_to_add_eV": {"r²SCAN+rVV10": 0.0}}, {"quantity": "reverse barrier", "definition": "The energy of the saddle less that of the path's end.", "eV": {"r²SCAN+rVV10": 1.74, "HSE06-D3(BJ)": 1.89, "rev-vdW-DF2": 1.63, "RPBE": 1.84, "ωB97M-V": 1.98}, "agreement": "The slab's 4 methods with dispersion span 0.35 eV, or 20% of r²SCAN+rVV10's value.", "zero_point_term_to_add_eV": {"r²SCAN+rVV10": -0.01}}, {"quantity": "largest rise", "definition": "Each method's own largest rise from one state to a later one, between the reactants and the products, among the states that it calculated. In r²SCAN+rVV10 it's from the path's start to the saddle.", "eV": {"r²SCAN+rVV10": 0.1, "HSE06-D3(BJ)": 0.17, "rev-vdW-DF2": 0.16, "RPBE": 0.29, "ωB97M-V": 0.12}, "agreement": "The slab's 4 methods with dispersion span 0.07 eV.", "zero_point_term_to_add_eV": {"r²SCAN+rVV10": -0.01}}, {"quantity": "adsorption energy", "definition": "The energy of the path's start less that of the reactants apart. It's negative where the gas binds. That state is a chemically bound adduct, with S121–O116 formed. Only places near the reacting sites were searched.", "eV": {"r²SCAN+rVV10": -1.06, "HSE06-D3(BJ)": -0.83, "rev-vdW-DF2": -0.78, "RPBE": 0.05, "ωB97M-V": -0.86}, "agreement": "The slab's 4 methods with dispersion agree on the sign, and span 0.28 eV, or 26% of r²SCAN+rVV10's value. RPBE, without dispersion, has the opposite sign to r²SCAN+rVV10.", "zero_point_term_to_add_eV": {"r²SCAN+rVV10": 0.01}}, {"quantity": "reaction energy, with much of a further step", "definition": "The energy of the path's end less that of the reactants apart. It's negative where the step releases energy. The product is the minimum in which this path ends, and may not be the lowest.", "eV": {"r²SCAN+rVV10": -2.69, "HSE06-D3(BJ)": -2.55, "rev-vdW-DF2": -2.25, "RPBE": -1.55, "ωB97M-V": -2.72}, "agreement": "The slab's 4 methods with dispersion agree on the sign, and span 0.47 eV, or 17% of r²SCAN+rVV10's value. RPBE, without dispersion, has the same sign as r²SCAN+rVV10.", "zero_point_term_to_add_eV": {"r²SCAN+rVV10": 0.01}}], "rate_constants": {"about": "log₁₀ of rates in s⁻¹ over one saddle at one site, by harmonic transition-state theory. Each takes its method's energies, and r²SCAN+rVV10's quantum vibrations of the atoms that the zero-point terms cover, with those under 50 cm⁻¹ raised to that. The spread is that of the methods with dispersion. It isn't the whole error, since tunnelling, other paths, anharmonic motion and the other atoms' entropy are left out. None is given where a barrier is too low for the theory, or from a molecule that the method binds by under 3kT. They haven't been checked against measurements, and aren't rates of growth or etching.", "tables": [{"of": "From the path's start over the saddle. The molecule can desorb instead, so this doesn't rank gases by how readily they react.", "rates": [{"celsius": 150, "log10_per_second": {"r²SCAN+rVV10": 11.2, "HSE06-D3(BJ)": 10.3, "rev-vdW-DF2": 10.5, "RPBE": null, "ωB97M-V": 11.0}, "spread_in_decades": 0.9}, {"celsius": 250, "log10_per_second": {"r²SCAN+rVV10": 11.4, "HSE06-D3(BJ)": 10.7, "rev-vdW-DF2": 10.9, "RPBE": null, "ωB97M-V": 11.2}, "spread_in_decades": 0.7}, {"celsius": 350, "log10_per_second": {"r²SCAN+rVV10": 11.5, "HSE06-D3(BJ)": 11.0, "rev-vdW-DF2": 11.1, "RPBE": null, "ωB97M-V": 11.4}, "spread_in_decades": 0.5}]}, {"of": "Backwards from the path's end over the saddle.", "rates": [{"celsius": 150, "log10_per_second": {"r²SCAN+rVV10": -8.8, "HSE06-D3(BJ)": -10.6, "rev-vdW-DF2": -7.5, "RPBE": -10.0, "ωB97M-V": -11.6}, "spread_in_decades": 4.1}, {"celsius": 250, "log10_per_second": {"r²SCAN+rVV10": -4.9, "HSE06-D3(BJ)": -6.4, "rev-vdW-DF2": -3.8, "RPBE": -5.9, "ωB97M-V": -7.2}, "spread_in_decades": 3.4}, {"celsius": 350, "log10_per_second": {"r²SCAN+rVV10": -2.3, "HSE06-D3(BJ)": -3.5, "rev-vdW-DF2": -1.3, "RPBE": -3.0, "ωB97M-V": -4.2}, "spread_in_decades": 2.9}]}]}, "notes": ["The ligand lands beside the reacting atom, on In102 and In105, and not In107.", "The bond S121–O116 is already made at the path's start, so the reagent is chemically bound there. A rough scan in DFT found no higher saddle on the way into that adduct."], "states": {"about": "All of these are r²SCAN+rVV10's, unless a key names another method. An atom's number is its place in the cell, and a bonded neighbour is any atom within about 1.3 times the sum of the covalent radii, which at a saddle can be a mere contact. Energies count from the surface before the step, with any arriving gas far away. An imaginary wavenumber is from DFT's curvature along a direction that the optimiser's model gave, so its size is a lower limit. A slab's gap and edges are those of the whole thin slab at its k-points, surface states and underside included, so they aren't the material's own. Where a molecule has no bound empty level, its LUMO is a state of its box. The dipole is the whole cell's, and is positive where its positive end is on top.", "in_order": [{"state": "the surface before the step", "is": "a minimum", "lengths_Å": {"O116–In107": 2.1}, "bonded_neighbours_Å": {"In107": "O116 2.10, O78 2.13, O109 2.13, O110 2.15, O89 2.30", "O116": "In107 2.10, In105 2.15, In93 2.15"}, "bader_charges_e": {"In107": 1.91, "O116": -1.25}, "gap_eV": {"r²SCAN+rVV10": 1.42, "HSE06-D3(BJ)": 2.39}, "band_edges_from_the_vacuum_eV": {"r²SCAN+rVV10": {"highest_filled": -6.51, "lowest_empty": -5.09}, "HSE06-D3(BJ)": {"highest_filled": -7.19, "lowest_empty": -4.8}}, "dipole_e_Å": 0.0}, {"state": "the arriving gas", "is": "a molecule of SF₄", "lengths_Å": {"S121–F125": 1.56}, "bonded_neighbours_Å": {"S121": "F124 1.56, F125 1.56, F123 1.66, F122 1.66", "F125": "S121 1.56"}, "bader_charges_e": {"S121": 2.69, "F125": -0.68}, "homo_lumo_gap_eV": {"r²SCAN+rVV10": 5.68, "HSE06-D3(BJ)": 7.03}}, {"state": "the path's start", "is": "a minimum", "energy_eV": -1.06, "lengths_Å": {"F125–In107": 3.54, "S121–O116": 1.9, "S121–F125": 1.63, "O116–In107": 2.3}, "bonded_neighbours_Å": {"In107": "O110 2.13, O109 2.13, O78 2.17, O89 2.28, O116 2.30, F122 2.14", "O116": "S121 1.90, In93 2.22, In105 2.26, In107 2.30", "S121": "F123 1.61, F125 1.63, F124 1.64, F122 2.01, O116 1.90", "F125": "S121 1.63, In105 2.59"}, "bader_charges_e": {"In107": 1.99, "O116": -1.16, "S121": 2.42, "F125": -0.69, "sum over the atoms from the gas": -0.28}, "gap_eV": {"r²SCAN+rVV10": 1.45, "HSE06-D3(BJ)": 2.43}, "dipole_e_Å": -0.46, "other_bonds_since_the_reactants": "In105–F125 and In107–F122 formed"}, {"state": "the saddle", "is": "a saddle", "energy_eV": -0.95, "lengths_Å": {"F125–In107": 3.34, "S121–O116": 1.71, "S121–F125": 1.97, "O116–In107": 2.3}, "angles_deg": {"S121–F125–In107": 68, "O116–In107–F125": 45, "F125–S121–O116": 80, "In107–O116–S121": 104}, "imaginary_wavenumber_per_cm": 191, "bonded_neighbours_Å": {"In107": "O110 2.11, O109 2.12, O78 2.15, O89 2.27, O116 2.30, F122 2.18", "O116": "S121 1.71, In107 2.30, In93 2.30, In105 2.40", "S121": "F123 1.62, F124 1.64, F122 1.88, F125 1.97, O116 1.71", "F125": "S121 1.97, In105 2.16"}, "bader_charges_e": {"In107": 1.99, "O116": -1.19, "S121": 2.28, "F125": -0.65, "sum over the atoms from the gas": -0.32}, "gap_eV": {"r²SCAN+rVV10": 1.42, "HSE06-D3(BJ)": 2.39}, "dipole_e_Å": -0.52, "other_bonds_since_the_reactants": "In105–F125 and In107–F122 formed"}, {"state": "the path's end", "is": "a minimum", "energy_eV": -2.69, "lengths_Å": {"F125–In107": 3.81, "S121–O116": 1.49, "S121–F125": 4.21, "O116–In107": 2.9}, "bonded_neighbours_Å": {"In107": "O110 2.07, O109 2.10, O78 2.15, O89 2.18, F122 2.11", "O116": "S121 1.49, In93 2.35, In105 2.54", "S121": "O116 1.49, F124 1.57, F123 1.62, F122 2.05", "F125": "In102 2.22, In105 2.25"}, "bader_charges_e": {"In107": 1.96, "O116": -1.39, "S121": 2.66, "F125": -0.78, "sum over the atoms from the gas": -0.18}, "gap_eV": {"r²SCAN+rVV10": 1.44, "HSE06-D3(BJ)": 2.42}, "dipole_e_Å": -0.17, "other_bonds_since_the_reactants": "In102–F125, In105–F125 and In107–F122 formed"}]}, "structures": {"about": "Positions in Å of the reacting groups and the atoms that hold them, with the vacuum along +z. The minima and saddles are r²SCAN+rVV10's. The slab is periodic in its plane, so two bonded atoms may be printed a cell apart.", "the path's start": "O78 5.50 3.11 11.04; O89 3.25 4.17 12.43; In93 3.29 -0.22 12.81; In102 3.69 6.27 12.86; In105 1.75 2.77 13.03; In107 5.23 3.32 13.19; O109 6.98 2.14 13.46; O110 5.55 5.41 13.34; O116 3.65 1.76 13.75; S121 3.79 1.86 15.65; F122 4.86 3.51 15.28; F123 2.71 0.68 15.81; F124 3.72 2.21 17.25; F125 2.57 2.93 15.48", "the saddle": "O78 5.52 3.11 11.02; O89 3.29 4.15 12.38; In93 3.29 -0.24 12.82; In102 3.67 6.25 12.86; In105 1.72 2.84 13.11; In107 5.26 3.34 13.15; O109 6.99 2.14 13.44; O110 5.55 5.41 13.39; O116 3.74 1.77 13.85; S121 3.72 1.92 15.55; F122 4.92 3.35 15.30; F123 2.34 1.08 15.63; F124 3.38 2.62 17.00; F125 2.51 3.39 15.04", "the path's end": "O78 5.61 3.09 11.00; O89 3.40 3.90 12.33; In93 3.26 -0.28 12.76; In102 3.48 6.13 13.02; In105 1.70 3.00 13.17; In107 5.38 3.42 13.11; O109 7.00 2.12 13.47; O110 5.50 5.47 13.38; O116 3.48 1.54 14.23; S121 4.07 1.48 15.61; F122 4.86 3.32 15.15; F123 3.38 0.10 16.10; F124 3.06 2.34 16.46; F125 2.08 4.94 14.26"}, "notes_on_the_results": {"doubts": ["Off the path, the search met a minimum at -1.28 eV in r²SCAN+rVV10, in which bonds have already changed (In96–F123 and O113–S121 formed, and S121–F123 parted). So there may be an easier way, and no value counts from it.", "In the path's start a ligand has all but passed to the reacting atom, so the adsorption energy includes most of its transfer.", "At the path's end S121–F122 is 2.05 Å long, against 1.66 in the gas. So a second ligand has largely left, and that state's energy includes much of a further step."]}, "run_times": ["search for a molecule's low forms with the learned potential OrbMol-v2 (5 atoms): 15 s on 8 vCPUs (AMD EPYC).", "search for the step's paths with the learned potential PET-MAD and D3(BJ) (125 atoms): 4,753 s on 16 vCPUs (AMD EPYC).", "r²SCAN+rVV10 relaxation, with the learned potential PET-MAD choosing the steps, 9 runs (120 to 125 atoms): 44 to 216 s each on 16 vCPUs (AMD EPYC, AMD EPYC 9755, Intel Xeon).", "r²SCAN+rVV10 single point, with a search for lower electronic states, 12 runs (120 to 125 atoms): 64 to 221 s each on 16 vCPUs (AMD EPYC, AMD EPYC 9755, Intel Xeon).", "r²SCAN+rVV10 relaxation of a molecule in the DFT code, with the learned potential PET-MAD choosing the steps (5 atoms): 18 s on 8 vCPUs (AMD EPYC).", "r²SCAN+rVV10 single point of a molecule in the DFT code, with a search for lower electronic states (5 atoms): 20 s on 8 vCPUs (AMD EPYC).", "r²SCAN+rVV10 search for saddles and their ends in the DFT code, with the learned potential PET-MAD choosing the steps, 2 runs (125 atoms): 578 to 2,397 s each on 16 vCPUs (AMD EPYC, Intel Xeon).", "search for the lowest product with the learned potential PET-MAD and D3(BJ) (125 atoms): 751 s on 16 vCPUs (AMD EPYC).", "rev-vdW-DF2 single point of a molecule in the DFT code, with a search for lower electronic states (5 atoms): 12 s on 8 vCPUs (AMD EPYC).", "RPBE single point of a molecule in the DFT code, with a search for lower electronic states (5 atoms): 6 s on 8 vCPUs (AMD EPYC).", "HSE06-D3(BJ) single point of a molecule in the DFT code, with a search for lower electronic states (5 atoms): 25 s on 8 vCPUs (AMD EPYC).", "ωB97M-V single point of a molecule in the DFT code, with a search for lower electronic states (5 atoms): 76 s on 8 vCPUs (AMD EPYC).", "rev-vdW-DF2 single point, with a search for lower electronic states, 2 runs (120 to 125 atoms): 61 to 204 s each on 16 vCPUs (AMD EPYC, Intel Xeon).", "RPBE single point, with a search for lower electronic states, 2 runs (120 to 125 atoms): 54 to 143 s each on 16 vCPUs (AMD EPYC, Intel Xeon).", "HSE06-D3(BJ) single point, with a search for lower electronic states (120 atoms): 14 s on one H200.", "ωB97M-V single point, with a search for lower electronic states (120 atoms): 35 s on one H100.", "rev-vdW-DF2 single points on 3 structures in the DFT code, with a search for lower electronic states (125 atoms): 256 s on 16 vCPUs (AMD EPYC).", "RPBE single points on 3 structures in the DFT code, with a search for lower electronic states (125 atoms): 191 s on 16 vCPUs (AMD EPYC).", "HSE06-D3(BJ) single points on 3 structures in the DFT code, with a search for lower electronic states (125 atoms): 1,762 s on 16 vCPUs (AMD EPYC).", "ωB97M-V single points on 3 structures in the DFT code, with a search for lower electronic states (125 atoms): 5,004 s on 16 vCPUs (AMD EPYC).", "r²SCAN+rVV10 force constants by finite differences in the DFT code, 5 runs (120 to 125 atoms): 538 to 2,173 s each on 16 vCPUs (AMD EPYC, Intel Xeon).", "r²SCAN+rVV10 force constants by finite differences in the DFT code (5 atoms): 120 s on 8 vCPUs (AMD EPYC).", "HSE06-D3(BJ) single point, with a search for lower electronic states (125 atoms): 827 s on 16 vCPUs (Intel Xeon).", "ωB97M-V single point, with a search for lower electronic states (125 atoms): 1,564 s on 16 vCPUs (Intel Xeon)."]}